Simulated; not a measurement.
{"formula": "GaAl2P3", "space_group": "Cc", "property": "Raman spectrum", "method": {"name": "harmonic modes at Γ, from force constants, Born charges and Raman tensors by perturbation theory in r²SCAN, with Placzek's formula for a powder's areas at 532 nm and 300 K, off resonance", "program": "The DFT code, with our own scripts for the modes, their symmetries and their areas", "known_error": "In our tests on 40 insulators, half of 110 measured Raman lines were met within 1.4%, and nine in ten within 7%; the line of largest area was the one that is measured strongest in 8 of 10 crystals (whose spectra we took from memory), and no efficiency was set against a measured one."}, "notes": ["Strongest means of largest area. Widths aren't calculated, and a narrow line may stand taller.", "Stability away from Γ wasn't calculated.", "The remaining notes are on the crystal's structure and ground state.", "The gap in r²SCAN is typically 20 to 30% too narrow, by our tests."], "caution": "Some of these results are doubtful; see the notes after them.", "values": {"lines_allowed_by_symmetry": 33, "strongest_line_cm-1": 334, "strongest_line_percent_of_area": 18, "strongest_line_efficiency_1e-9_per_cm_per_sr": 100, "total_efficiency_1e-9_per_cm_per_sr": 570, "lines": [{"frequency_cm-1": 96, "symmetry": "A″", "area_percent_of_strongest": "<1", "kinetic_energy_and_motion": "Ga 52%, P 33%"}, {"frequency_cm-1": 334, "symmetry": "A′", "area_percent_of_strongest": 100, "kinetic_energy_and_motion": "P 93%; stretches Ga–P"}, {"frequency_cm-1": 343, "symmetry": "A′", "area_percent_of_strongest": 30, "kinetic_energy_and_motion": "P 90%"}, {"frequency_cm-1": 357, "symmetry": "A′", "area_percent_of_strongest": 76, "kinetic_energy_and_motion": "P 77%, Ga 19%; stretches Ga–P"}, {"frequency_cm-1": 404, "symmetry": "A″", "area_percent_of_strongest": 40, "kinetic_energy_and_motion": "Al 58%, P 40%; stretches Al–P"}, {"frequency_cm-1": 408, "symmetry": "A′", "area_percent_of_strongest": 36, "kinetic_energy_and_motion": "Al 52%, P 46%; stretches Al–P"}, {"frequency_cm-1": 422, "symmetry": "A′", "area_percent_of_strongest": 29, "kinetic_energy_and_motion": "P 50%, Al 50%; stretches Al–P"}, {"frequency_cm-1": 437, "symmetry": "A′", "area_percent_of_strongest": 27, "kinetic_energy_and_motion": "Al 53%, P 47%; stretches Al–P"}, {"frequency_cm-1": 443, "symmetry": "A″", "area_percent_of_strongest": 24, "kinetic_energy_and_motion": "P 52%, Al 48%; stretches Al–P"}, {"frequency_cm-1": 444, "symmetry": "A′", "area_percent_of_strongest": 20, "kinetic_energy_and_motion": "P 52%, Al 48%; stretches Al–P"}], "other_lines_cm-1": [98, 125, 134, 143, 156, 173, 180, 195, 197, 277, 278, 295, 295, 316, 338, 342, 364, 398, 411, 418, 427, 437, 438], "optical_modes_by_where_symmetry_allows_them": {"Raman and infrared": "16A′ + 17A″"}, "mean_electronic_permittivity": 7.97}, "structure": {"cell": {"a": 6.702, "b": 11.606, "c": 6.701, "beta": 109.48}, "sites": [["Ga", "4a", 0, 0.0831, 0], ["Al", "4a", 0.0002, 0.2498, 0.5001], ["Al", "4a", 0.4997, 0.0833, 0.5], ["P", "4a", 0.3749, 0.4168, 0.1252], ["P", "4a", 0.3752, 0.2502, 0.6251], ["P", "4a", 0.3749, 0.0834, 0.125]], "relaxed_in": "r²SCAN", "starting_structure": "a calculated one from the Alexandria database"}, "ground_state": {"method": "r²SCAN", "program": "dft", "energy_above_hull_meV_per_atom": 3, "magnetic_order": "none"}, "notes_on_the_results": {"notes": ["Of the 33 lines, 10 are described in full. What is described has about 70% of the area, and takes in the 8 strongest.", "With a least direct gap of only 2.25 eV in r²SCAN, the Raman strengths are rough, and in our test a gap of 1.2 eV gave ZnO the wrong strongest line. They grow fast as a gap narrows, so any error in the gap shows in them, and a laser of 2.33 eV that is near the real gap, or above it, gives other strengths, by resonance.", "Polar modes are given at their transverse frequencies, with only the Raman area that is scattered near those. Their longitudinal and oblique waves scatter at other frequencies, up to 484 cm⁻¹, and are left out of the lines, the total and the shares."]}, "run_times": {"this_property": ["r²SCAN DFPT Γ-point phonons, permittivity and Born charges with their ground state (12 atoms, 4×4×4 k-mesh, 6×6×6 k-mesh for the field's response in a reduced basis): 8.3 min on 16 vCPUs (AMD EPYC).", "r²SCAN DFPT Raman tensors and χ⁽²⁾ with their ground state (12 atoms, 4×4×4 k-mesh, 6×6×6 k-mesh for the field's response in a reduced basis): 6.3 min on 16 vCPUs (AMD EPYC).", "Together these used 3.9 vCPU-hours."]}}